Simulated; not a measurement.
{"property": "segregation of a dopant, solute or vacancy to a planar fault", "host": "Ir", "host_structure": "fcc", "fault": "coherent twin boundary on (1 1 1)", "guest": "Cu on a site of Ir", "series": ["Guests on sites of Ir at the coherent twin boundary on (1 1 1) in fcc Ir"], "definition": "A segregation energy is that of the cell with the guest at a site, less that with it at the reference, 8.9 Å from the fault's middle. A negative one means that the fault binds the guest.", "method": "r²SCAN, with plane waves and PAW, in a fixed periodic cell of 192 sites, in which the faults lie 18 Å apart and the guest 9.4 Å from its images. The learned potential PET-MAD, which knows no charge, relaxed 15 starts, with the guest or its neighbours pushed off each site. r²SCAN relaxed every atom, from each ideal site, keeping each start's symmetry. The plane waves faded out smoothly about a cutoff of 570 eV, with Gaussian smearing of 0.2 eV, and energies are taken to zero width. It was relaxed on 4×4×1 k-points, and its energy is on 7×7×2. The DFT code's search for lower electronic states ran on each final structure, on the coarser mesh, and included magnetic ones. PBEsol and RPBE repeated the main sites as single points on r²SCAN's structures, at 360 and 360 eV. The structures were scaled by 0.996 for PBEsol and 1.011 for RPBE, which brings the pure host to that functional's own volume. There is no spin–orbit coupling, and no vibration or temperature. Neighbours are listed out to 3.32 Å, or to 1.22 times the nearest one's distance if that is more.", "known_errors": "No segregation energy has been checked directly. The changes that they imply in an intrinsic fault's energy missed their check against four measured alloys of Cu and Ag, with 5 to 10% of solute: all fell, as measured, but the median error was 75% (8 mJ/m²), and the three of Cu fell too far. Wider or longer cells, or denser k-meshes, moved the energies of ten substitutional solutes in nonmagnetic elemental metals by 0.005 eV (5%) on average, and at most by 0.02. Larger cells weren't tried in compounds. A search with three times the starts and no symmetry changed one of 13 cases drawn at random, none of them an interstitial, by over 0.01 eV. That was Ni in TiN, by 0.06, which can leave its site in several directions. A metal's expansion is an estimate, corrected by the finer mesh's stress and a guessed stiffness, and can differ by 0.05 Å from its relaxed structure's.", "segregation_energy_on_the_site_nearest_the_fault's_middle_eV": {"r2SCAN": -0.182, "PBEsol": -0.186, "RPBE": -0.168}, "agreement": "The methods agree on the sign. They span 0.018, or 10% of their mean size.", "sites": [{"height_ang": 0.0, "segregation_energy_eV": {"r2SCAN": -0.182, "PBEsol": -0.186, "RPBE": -0.168}, "r2SCAN": {"without_the_guest": {"stacking": "hexagonal", "neighbours_ang": "6 Ir at 2.719, 6 Ir at 2.727", "bader_charge_e": -0.02}, "neighbours_ang": "12 Ir at 2.717", "move_off_the_site_ang": 0.0, "bader_charge_e": 0.39, "segregation_on_the_coarser_mesh_eV": -0.176}}, {"height_ang": -2.23, "segregation_energy_eV": {"r2SCAN": -0.076, "PBEsol": -0.061, "RPBE": -0.058}, "r2SCAN": {"without_the_guest": {"stacking": "cubic", "neighbours_ang": "3 Ir at 2.710, 6 Ir at 2.719, 3 Ir at 2.727", "bader_charge_e": 0.01}, "neighbours_ang": "9 Ir at 2.706, 3 Ir at 2.728", "move_off_the_site_ang": 0.01, "bader_charge_e": 0.41, "segregation_on_the_coarser_mesh_eV": -0.088}}, {"height_ang": -4.44, "segregation_energy_eV": {"r2SCAN": 0.038}, "r2SCAN": {"without_the_guest": {"stacking": "cubic", "neighbours_ang": "3 Ir at 2.710, 9 Ir at 2.720", "bader_charge_e": 0.0}, "neighbours_ang": "12 Ir at 2.712", "move_off_the_site_ang": 0.01, "bader_charge_e": 0.4, "segregation_on_the_coarser_mesh_eV": 0.038}}, {"height_ang": -6.66, "segregation_energy_eV": {"r2SCAN": 0.01}, "r2SCAN": {"without_the_guest": {"stacking": "cubic", "neighbours_ang": "12 Ir at 2.720", "bader_charge_e": 0.0}, "neighbours_ang": "6 Ir at 2.711, 6 Ir at 2.720", "move_off_the_site_ang": 0.0, "bader_charge_e": 0.4, "segregation_on_the_coarser_mesh_eV": 0.008}}, {"height_ang": -8.88, "role": "the reference", "stands_at_eV": 0.0, "r2SCAN": {"without_the_guest": {"stacking": "cubic", "neighbours_ang": "12 Ir at 2.719", "bader_charge_e": 0.0}, "neighbours_ang": "6 Ir at 2.711, 6 Ir at 2.718", "move_off_the_site_ang": 0.0, "bader_charge_e": 0.4}}], "change_in_the_fault's_energy_for_each_percent_of_those_sites_mJ_per_m2": {"about": "It's an estimate for dilute guests spread at random, with no segregation. One part sums the energies on the 5 atomic planes of Ir nearest the fault, and is uncertain by about 1.3, from the reference alone. The other is from the fault's own stress, as each per cent changes the lattice by −0.044%, taken as alike along all axes.", "r2SCAN": -6.0, "its_parts": {"from_the_sites": -6.4, "from_the_lattice": 0.4}}, "relaxation_volume_at_the_reference_from_the_cell's_pressure_r2SCAN_ang3": -1.9, "clean_fault_r2SCAN": {"energy_mJ_per_m2": 203, "expansion_along_the_normal_ang": 0.0, "volume_for_each_site_ang3": 14.22}, "perfect_crystal_r2SCAN": {"space_group": "Fm-3m (225)", "unstrained_cell_to_which_the_indices_refer": {"a_ang": 3.845, "b_ang": 3.845, "c_ang": 3.845, "alpha": 90.0, "beta": 90.0, "gamma": 90.0}, "bulk_modulus_at_fixed_shape_and_sites_GPa": 377}, "structures_r2SCAN": {"about": "The atoms are those nearest the guest, in Å from it, with z along the fault's normal.", "cell_ang": [[8.157, -4.709, 0.0], [0.0, 9.419, 0.0], [0.0, 0.0, 35.528]], "at_a_height_of_0.0_ang": ["Cu 0.000 0.000 0.000", "Ir 1.353 2.355 0.000", "Ir 2.716 -0.006 0.000", "Ir -1.363 -2.349 0.000", "Ir 1.363 -2.349 0.000", "Ir -2.716 -0.006 0.000", "Ir -1.353 2.355 0.000", "Ir -1.357 0.783 -2.221", "Ir 0.000 -1.566 -2.221", "Ir 1.357 0.783 -2.221", "Ir -1.357 0.783 2.221", "Ir 0.000 -1.566 2.221", "Ir 1.357 0.783 2.221", "Ir -2.707 -1.563 -2.218", "Ir -2.707 -1.563 2.218", "Ir 2.707 -1.563 -2.218", "Ir 2.707 -1.563 2.218", "Ir 0.000 3.126 -2.218", "Ir 0.000 3.126 2.218", "Ir -1.358 -0.784 -4.432", "Ir -1.358 -0.784 4.432", "Ir 0.000 1.569 -4.432", "Ir 0.000 1.569 4.432", "Ir 1.358 -0.784 -4.432", "Ir 1.358 -0.784 4.432", "Ir -4.077 -2.354 0.000", "Ir 0.000 4.708 0.000", "Ir 4.077 -2.354 0.000", "Ir 4.076 0.788 -2.223", "Ir 4.076 0.788 2.223"], "at_the_reference": ["Cu 0.000 0.000 0.000", "Ir 1.355 2.348 0.000", "Ir 2.711 0.000 0.000", "Ir -1.355 -2.348 0.000", "Ir 1.355 -2.348 0.000", "Ir -2.711 0.000 0.000", "Ir -1.355 2.348 0.000", "Ir 1.359 0.784 -2.219", "Ir -1.359 -0.784 2.219", "Ir 1.359 -0.784 2.219", "Ir 0.000 -1.569 -2.219", "Ir 0.000 1.569 2.219", "Ir -1.359 0.784 -2.219", "Ir 2.709 1.564 2.209", "Ir -2.709 -1.564 -2.209", "Ir 0.000 -3.129 2.209", "Ir 2.709 -1.564 -2.209", "Ir -2.709 1.564 2.209", "Ir 0.000 3.129 -2.209", "Ir -4.078 -0.789 2.216", "Ir 2.722 3.137 -2.216", "Ir -2.722 -3.137 2.216", "Ir 4.078 0.789 -2.216", "Ir -1.356 -3.926 -2.216", "Ir 2.722 -3.137 2.216", "Ir 1.356 -3.926 -2.216", "Ir 4.078 -0.789 2.216", "Ir -4.078 0.789 -2.216", "Ir -1.356 3.926 2.216", "Ir -2.722 3.137 -2.216"]}, "run_times": ["r²SCAN relaxation of the perfect crystal, in the DFT code (1 atoms): 14 s on 8 vCPUs (AMD EPYC).", "r²SCAN relaxation of a fault, with single points of it and of the perfect crystal, in the DFT code, in which at least one calculation stopped for want of memory (16 atoms): 831 s on 16 vCPUs (AMD EPYC).", "a search of a guest's sites and forms on the learned potential PET-MAD (192 atoms): 80 s on 16 vCPUs (AMD EPYC).", "r²SCAN runs of the wide cell without a guest, in the DFT code (192 atoms): 152 s on 16 vCPUs (AMD EPYC).", "r²SCAN runs of the wide cell without a guest, in the DFT code (192 atoms): 569 s on 32 vCPUs (AMD EPYC).", "r²SCAN relaxation and single point of a guest at one site, in the DFT code, 5 runs (192 atoms): 2,461 to 4,375 s each on 32 vCPUs (AMD EPYC, Intel Xeon).", "PBEsol search for the perfect crystal's volume, in the DFT code (1 atoms): 5 s on 8 vCPUs (AMD EPYC).", "PBEsol single points on r²SCAN's structures, in the DFT code, 3 runs (192 atoms): 894 to 1,584 s each on 16 vCPUs (AMD EPYC).", "RPBE search for the perfect crystal's volume, in the DFT code (1 atoms): 4 s on 8 vCPUs (AMD EPYC).", "RPBE single points on r²SCAN's structures, in the DFT code, 3 runs (192 atoms): 992 to 1,719 s each on 16 vCPUs (AMD EPYC)."]}